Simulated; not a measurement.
{"formula": "KNiPuSe3", "space_group": "P2_1/m", "property": "magnetic ground state among collinear orders", "method": {"name": "r²SCAN+rVV10", "program": "dft", "known_error": "On compounds of Ce, Yb and the actinides in our tests, it told rightly whether a magnet has a net moment or is an antiferromagnet in 29 of 41, and gave moments to 30 of 43 that have no magnetic order."}, "notes": ["The moments are spins alone, and a site's is that within a sphere whose radius is about 0.4 of its atom's shortest bond.", "A label such as Se1 counts that element's sites, in the structure's order.", "The values with spin–orbit coupling rest on a further run, with no atom moved and the spins started along c. All the others leave it out. A small change in an actinide's spin doesn't show that the coupling matters little.", "A partly filled 5f shell has several states in r²SCAN, and a calculation can end in one that is up to 0.1 eV per atom above the lowest, with another gap and another ranking of the magnetic orders.", "The moments on plutonium are the spins alone, without the orbital moment, which opposes the spin and is usually as large or larger. The real moments on plutonium, and their order, may be quite different, or they may vanish. With five 5f electrons plutonium's real moment is about 1 μB at most, and with six it is zero, so a larger spin here doesn't mean a larger real moment.", "The fillings of the 5f orbitals in these states weren't compared, so some of the difference between them may not be a coupling of the spins.", "Plain r²SCAN's moments in the antiferromagnetic metals that we tested were about right where the measured ones are large, but 1 to 2 μB too high where those are about 2 μB or less. Plain r²SCAN also gives moments, small or large, to many metals that have no magnetic order.", "r²SCAN puts the filled 5f levels of plutonium too high and the empty ones too low, which can close a gap.", "Without a U, r²SCAN+rVV10 can turn an insulating sulfide or selenide with moments into a metal, as r²SCAN did GaV₄S₈ in our tests, though most such metals had no gap in HSE06 either."], "caution": "Some of these results are doubtful; see the notes after them.", "structure": {"cell": {"a": 8.966, "b": 4.111, "c": 9.266, "beta": 106.48}, "sites": [["K", "2e", 0.1944, 0.25, 0.234], ["Ni", "2e", 0.0783, 0.25, 0.5853], ["Pu", "2e", 0.6754, 0.25, 0.1578], ["Se", "2e", 0.1109, 0.25, 0.8528], ["Se", "2e", 0.5468, 0.25, 0.8346], ["Se", "2e", 0.8056, 0.25, 0.4756]], "relaxed_in": "r²SCAN+rVV10", "starting_structure": "a calculated one from the Alexandria database"}, "values": {"magnetic_order": "antiferromagnetic", "kind_of_order_is_decided_in_this_method": false, "net_moment_μB_per_formula_unit": 0.0, "site_moments_μB": {"Ni": [1.15, -1.15], "Pu": [4.51, -4.51], "Se1": [0.11, -0.11], "Se2": [0.11, -0.11], "Se3": [0.19, -0.19]}, "with_spin_orbit": {"sizes_of_spin_moments_μB": {"Ni": 1.12, "Pu": 4.29, "Se": 0.13}}, "without_it_on_the_same_k_points": {"sizes_of_spin_moments_μB": {"Ni": 1.15, "Pu": 4.51, "Se": 0.14}}, "list_of_orders": [{"order": "the ground state's order (spins opposed in none of the Ni–Ni pairs at 2.77 Å, all of the Ni–Pu pairs at 3.46 Å, none of the Pu–Pu pairs at 4.19 Å and none of the Ni–Pu pairs at 7.17 Å)", "energy_meV_per_magnetic_atom": -56}, {"order": "Ni opposed to Pu (spins opposed in none of the Ni–Ni pairs at 2.77 Å, all of the Ni–Pu pairs at 3.46 Å, none of the Pu–Pu pairs at 4.19 Å and all of the Ni–Pu pairs at 7.17 Å)", "energy_meV_per_magnetic_atom": -55}, {"order": "spins opposed in none of the Ni–Ni pairs at 2.77 Å, all of the Ni–Pu pairs at 3.46 Å, all of the Pu–Pu pairs at 4.19 Å and none of the Ni–Pu pairs at 7.17 Å", "energy_meV_per_magnetic_atom": -49}, {"order": "spins opposed in all of the Ni–Ni pairs at 2.77 Å, all of the Ni–Pu pairs at 3.46 Å, none of the Pu–Pu pairs at 4.19 Å and none of the Ni–Pu pairs at 7.17 Å (0.9 μB on Ni)", "energy_meV_per_magnetic_atom": -1.1}, {"order": "parallel spins", "energy_meV_per_magnetic_atom": 0}]}, "ground_state": {"method": "r²SCAN+rVV10", "program": "dft", "energy_above_hull_meV_per_atom": 63}, "notes_on_the_results": {"notes": ["By their coarse meshes of k-points, the list's energies can be several meV off.", "The magnetic order is undecided, since the lowest states are too close to rank with confidence. One of them has a net moment of 3.0 μB per formula unit, and the values are for another. Spins are parallel out to 2.73 Å, and opposed in all of the Ni–Pu pairs at 3.43 Å and in none of the Ni–Ni pairs at 4.11 Å.", "This is the lowest state found from 26 collinear starts. The list's distances and energies, per Ni or Pu atom, are from rougher runs with fewer k-points, on the structure relaxed from parallel spins. With the two compared states relaxed and with the full k-points, this state lies 57 meV per Ni or Pu atom below parallel spins. The list leaves out further states, from −48 up."]}}